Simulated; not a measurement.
{"formula": "MnSiS4", "space_group": "C2/m", "property": "one free layer's structure and bands, and the energy to peel it off the crystal", "method": {"name": "r²SCAN+rVV10, with HSE06 for the gap that is marked so", "program": "dft", "known_error": "Layers with moments or a Hubbard U are all but untested against measurement, and in our tests of r²SCAN+rVV10 on others its exfoliation energies lay within the wide scatter of measurements for three crystals and 35% under the one measurement for a fourth, the gaps of 11 monolayers were on average a fifth narrower than tunnelling spectra give on a substrate (which itself narrows them), and the ionisation energies of three dichalcogenides were within 0.15 eV of the usual values on a substrate, so that with the narrow gaps their affinities came out 0.4 to 0.6 eV too large, while wide-gap BN's ionisation energy was 1.5 eV too small. Those tests were all without HSE06."}, "notes": ["The gap is called direct or indirect in the zone of the layer's magnetic cell.", "X lies along the layer's a, and Y along its b.", "The layer's values leave out spin–orbit coupling.", "The free layer keeps the order of spins that it has within the crystal, and no other was tried.", "The shortest contact between the crystal's layers is S–S.", "The layer was relaxed with about 14 Å of vacuum between its images, keeping its symmetry, and wasn't tested for distortions or unstable vibrations. Its cell is converged to about 0.3% by its stress, with any steps made between relaxations in fixed cells.", "The space group and the ground state are the bulk crystal's, as are the sizes of the errors in the later notes, though their warnings about the method hold for the layer too.", "The remaining notes are on the crystal's structure and ground state.", "Without a U, the gap in r²SCAN+rVV10 of a compound with moments on an open d shell can be several times too narrow.", "r²SCAN+rVV10 can choose the wrong magnetic order, or give one to a crystal that really has none."], "caution": "Some of these results are doubtful; see the notes after them.", "values": {"exfoliation_energy_meV_per_Å2": 18.4, "exfoliation_energy_meV_per_atom": 58, "layer_band_gap_eV": 0.84, "layer_gap_is_direct": null, "layer_least_direct_gap_eV": 0.85, "layer_least_direct_gap_at": "Γ", "layer_band_gap_hse06_eV": 1.43, "layer_ionisation_energy_eV": 6.28, "layer_electron_affinity_eV": 5.45, "layer_magnetic_order": "antiferromagnetic", "layer_thickness_between_outermost_nuclei_Å": 2.62, "layer_strain_when_freed_percent": 0.0, "layer_spacing_in_the_crystal_Å": 5.77, "shortest_contact_between_layers_Å": 3.67}, "structure": {"free_layer": {"layer_group_in_its_standard_setting": "p2/m11", "cell": {"a": 3.308, "b": 11.523, "gamma": 90.0}, "columns": ["element", "x", "y", "height_Å", "moment_within_its_sphere_μB"], "atoms": [["Mn", 0.0, 0.0, 0.0, -2.95], ["Mn", 0.0, 0.5, 0.0, 2.95], ["Si", 0.5, 0.25, 0.0, 0.0], ["Si", 0.5, 0.75, 0.0, 0.0], ["S", 0.0, 0.3314, -1.308, -0.04], ["S", 0.0, 0.8314, -1.308, 0.04], ["S", 0.5, 0.0868, -1.306, 0.07], ["S", 0.5, 0.5868, -1.306, -0.07], ["S", 0.5, 0.4132, 1.306, -0.07], ["S", 0.5, 0.9132, 1.306, 0.07], ["S", 0.0, 0.1686, 1.308, 0.04], ["S", 0.0, 0.6686, 1.308, -0.04]], "relaxed_in": "r²SCAN+rVV10"}, "bulk_crystal": {"cell": {"a": 12.881, "b": 3.308, "c": 5.762, "beta": 116.46}, "sites": [["Mn", "2a", 0, 0, 0], ["Si", "2d", 0, 0.5, 0.5], ["S", "4i", 0.1133, 0, 0.4501], ["S", "4i", 0.3867, 0, 0.0608]], "relaxed_in": "r²SCAN+rVV10", "starting_structure": "a calculated one from the Alexandria database"}}, "ground_state": {"method": "r²SCAN+rVV10", "program": "dft", "energy_above_hull_meV_per_atom": 40, "magnetic_order": "antiferromagnetic"}, "notes_on_the_results": {"notes": ["The layer's gap comes out indirect, with its valence top at Γ and its conduction bottom at X, but by under 0.1 eV, too little for the method to settle.", "In HSE06, by the DFT code, at the same positions and without spin–orbit coupling, the layer's gap is 1.43 eV. The crystal's gap in HSE06 is 1.01 eV.", "The cell given is the layer's magnetic one, with 2 times the area of its chemical cell."]}, "run_times": {"this_property": ["r²SCAN+rVV10 single point, 10 runs (12 atoms, spin-polarised): from 9 s (30 k-points, cell with vacuum) to 20 s (210 k-points) on 16 vCPUs (AMD EPYC), summing to 2.5 min.", "r²SCAN+rVV10 relaxation in a fixed cell, 3 runs (12 atoms, 30 k-points, spin-polarised, cell with vacuum, 4 steps): 10 to 17 s each on 16 vCPUs (AMD EPYC), summing to 41 s.", "r²SCAN+rVV10 single point with band energies, 2 runs (12 atoms, 30 k-points, spin-polarised, cell with vacuum): 25 s (bands at 50 k-points) and 31 s (bands at 81 k-points) on 16 vCPUs (AMD EPYC).", "HSE06 single point with band energies, 3 runs (12 atoms, spin-polarised): from 25 s to 32 s (both of those: 40 k-points, bands at 2 k-points) on 16 vCPUs (AMD EPYC), summing to 83 s.", "PBEsol+U single point, 6 runs (12 atoms, 24 k-points, spin-polarised): 9 to 12 s each on 4 vCPUs (AMD EPYC), summing to 62 s.", "PBEsol+U search for the lowest filling of the orbitals (12 atoms, 24 k-points, spin-polarised, light settings): 7 s on 4 vCPUs (AMD EPYC).", "Together these used 92 vCPU-minutes."]}}